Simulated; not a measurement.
{"formula": "Sr3Pd2Ag9", "space_group": "Immm", "property": "relaxed structure and formation energy", "method": {"name": "r²SCAN", "program": "dft", "known_error": "On alloys and other crystals with few anions or none in our tests, it missed measured formation enthalpies by 0.05 eV per atom and volumes by 1.5% on average. Its competing phases and elements may have used any of our builds. Put on one zero, their energies agreed within 0.13 meV per atom in nine of ten, but about one magnetic run in fifty ended in another state."}, "notes": ["A learned potential took the relaxation's first steps, and DFT finished it. No distortion of lower symmetry was looked for, except any that an order of spins or orbitals brings, so the crystal may be unstable against one.", "The hull is built from a list of measured and predicted phases of these elements, in the same method. Most of those were relaxed by a learned potential and then loosely by DFT, which in a few left the potential's cell as it was.", "In our tests the cohesive energies of 22 transition metals missed by 0.4 eV per atom on average, and a compound carries its elements' errors in proportion.", "The states at the Fermi level are averaged over about 0.1 eV.", "A label such as Sr1 counts that element's sites, in the structure's order.", "The formation energy is relative to fcc Sr (ferromagnetic in r²SCAN, unlike the real metal; the moments lower that metal by about 8 meV per Sr atom), fcc Pd (ferromagnetic in r²SCAN, unlike the real metal; the moments lower that metal by about 10 meV per Pd atom) and fcc Ag.", "Our list of phases has no other structure of this formula, so none was compared."], "structure": {"cell": {"a": 4.612, "b": 10.006, "c": 13.35}, "sites": [["Sr", "2a", 0, 0, 0], ["Sr", "4i", 0, 0, 0.3157], ["Pd", "4h", 0, 0.1973, 0.5], ["Ag", "2d", 0.5, 0, 0.5], ["Ag", "8l", 0, 0.275, 0.119], ["Ag", "8l", 0, 0.3588, 0.3263]], "relaxed_in": "r²SCAN", "before_relaxation": {"source": "a calculated one from the Alexandria database", "space_group": "Immm", "cell": {"a": 4.63, "b": 10.146, "c": 13.594}, "sites": [["Sr", "2a", 0, 0, 0], ["Sr", "4i", 0, 0, 0.3173], ["Pd", "4h", 0, 0.2002, 0.5], ["Ag", "2d", 0.5, 0, 0.5], ["Ag", "8l", 0, 0.2762, 0.1191], ["Ag", "8l", 0, 0.3602, 0.3259]]}}, "values": {"formation_energy_eV_per_atom": -0.245, "energy_above_hull_meV_per_atom": 46, "cohesive_energy_eV_per_atom": 3.06, "band_gap_eV": 0.0, "states_at_fermi_level_per_eV_per_atom": 0.35, "unenhanced_sommerfeld_coefficient_mJ_per_K2_per_mol_of_atoms": 0.81, "density_g_per_cm3": 7.8, "volume_Å3_per_atom": 22.0, "magnetic_order": "none", "dimensions_of_bonding": 3, "is_polar": false, "nearest_neighbours_Å": {"Ag–Ag": 2.76, "Pd–Ag": 2.81, "Sr–Pd": 3.15, "Sr–Ag": 3.18}, "neighbours": {"Sr1": "12 Ag (4 at 3.18 and 8 at 3.56 Å)", "Sr2": "2 Pd at 3.15 Å and 14 Ag at 3.30 to 3.80 Å", "Pd": "8 Ag (4 at 2.81, 2 at 2.83 and 2 at 3.04 Å) and 2 Sr at 3.15 Å", "Ag1": "4 Ag at 2.76 Å, 4 Pd at 3.04 Å and 4 Sr at 3.37 Å", "Ag2": "5 Ag (3 at 2.76, 1 at 2.89 and 1 at 3.18 Å), 2 Pd at 2.81 Å and 4 Sr (1 at 3.18, 2 at 3.34 and 1 at 3.80 Å)", "Ag3": "4 Ag (2 at 2.76, 1 at 2.83 and 1 at 2.89 Å), 1 Pd at 2.83 Å and 5 Sr (2 at 3.30, 2 at 3.56 and 1 at 3.59 Å)"}, "shortest_distances_of_other_pairs_Å": {"Pd–Pd": 3.95}, "lowest_mixture_of_other_formulas": [{"formula": "SrPdAg4", "space_group": "P-6m2", "share_of_atoms": 0.714, "formation_energy_eV_per_atom": -0.274, "structure_is_by_analogy": true}, {"formula": "SrAg2", "space_group": "Imma", "share_of_atoms": 0.25, "formation_energy_eV_per_atom": -0.287, "structure_is_from": "the Materials Project"}, {"formula": "SrPd2", "space_group": "Fd-3m", "share_of_atoms": 0.036, "formation_energy_eV_per_atom": -0.661, "structure_is_from": "the Materials Project"}], "energy_above_that_mixture_meV_per_atom": 46}, "notes_on_the_results": {"notes": ["No lower state came from starting with parallel spins."]}, "run_times": {"relaxation_and_ground_state": ["The learned potential PET-MAD, first guess at the structure, which DFT may not use (14 atoms): 11 s on 4 vCPUs (AMD EPYC).", "r²SCAN single point, 2 runs (14 atoms): 15 s (135 k-points, light settings) and 41 s (45 k-points, spin-polarised) on 4 vCPUs.", "r²SCAN single point, 3 runs (14 atoms): from 12 s (288 k-points) to 26 s (135 k-points, spin-polarised, light settings) on 16 vCPUs, summing to 52 s.", "r²SCAN relaxation, 2 runs (14 atoms, 5 steps): 19 s (288 k-points) and 28 s (135 k-points) on 16 vCPUs.", "r²SCAN single point with band energies (14 atoms, 135 k-points, bands at 148 k-points): 48 s on 16 vCPUs (Intel Xeon).", "Together these used 44 vCPU-minutes."]}}